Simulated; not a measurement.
{"formula": "K2AgNbO4", "space_group": "I-4", "property": "effective masses", "method": {"name": "r²SCAN without spin–orbit coupling or phonons, as the bare bands' conductivity masses, averaged over each edge's carriers at 300 K", "program": "The DFT code and BoltzTraP2 26.3.1", "known_error": "We have no test on bands as narrow as its holes', whose masses depend strongly on the functional, and whose real carriers often hop as small polarons, while in our tests the electrons' masses of 12 semiconductors were 8% off HSE06's."}, "notes": ["A carrier's mass is the harmonic mean over directions.", "The distance to the next band is the least at one k-point, among the states within 0.1 eV of the edge.", "Coordinates of k are in the reciprocal axes of the conventional cell.", "The remaining notes are on the crystal's structure and ground state.", "r²SCAN puts Cu's and Ag's filled d levels too high, so such a compound's gap is typically 0.8 to 1.5 eV too narrow, and can close."], "values": {"electron_mass_mₑ": 0.81, "electron_masses_by_direction_mₑ": {"in the ab plane": 0.78, "along c": 0.87}, "electron_density_of_states_mass_mₑ": 0.81, "effective_density_of_conduction_states_at_300_K_per_cm3": 1.8e+19, "conduction_bottom_at": "Γ", "distance_to_the_next_conduction_band_eV": 1.84, "hole_mass_mₑ": 3.6, "hole_masses_by_direction_mₑ": {"in the ab plane": 5.4, "along c": 2.1}, "hole_density_of_states_mass_mₑ": 4.5, "effective_density_of_valence_states_at_300_K_per_cm3": 2.4e+20, "valence_top_at": "zone-boundary point k = (0, 0, 1)", "distance_to_the_next_valence_band_eV": 0.91}, "structure": {"cell": {"a": 6.291, "c": 7.254}, "sites": [["K", "2a", 0, 0, 0], ["K", "2c", 0, 0.5, 0.25], ["Ag", "2b", 0, 0, 0.5], ["Nb", "2d", 0, 0.5, 0.75], ["O", "8g", 0.1541, 0.3129, 0.6036]], "relaxed_in": "r²SCAN", "starting_structure": "a calculated one from the Alexandria database"}, "ground_state": {"method": "r²SCAN", "program": "dft", "energy_above_hull_meV_per_atom": 76, "magnetic_order": "none"}, "run_times": {"this_property": ["r²SCAN single point with band energies, 2 runs (8 atoms, 4×4×4 k-mesh): 10 s (bands at 52 k-points) and 27 s (bands at 149 k-points) on 4 vCPUs (Intel Xeon).", "r²SCAN single point with band energies, 3 runs (8 atoms, 4×4×4 k-mesh): from 10 s (bands at 289 k-points) to 20 s (bands at 320 k-points) on 16 vCPUs (Intel Xeon), summing to 44 s.", "BoltzTraP2, band interpolation and Boltzmann transport (8 atoms, 2 bands, 450 irreducible k-points): 5 s on 4 vCPUs (AMD EPYC).", "Together these used 15 vCPU-minutes."]}}